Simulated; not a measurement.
{"formula": "La2Ir2Te", "space_group": "P6_3/mmc", "property": "Mössbauer parameters", "of": {"nucleus": "193Ir"}, "method": {"name": "r²SCAN+rVV10", "program": "dft", "known_error": "These runs use's own PAW data, which differ from the ground state's."}, "notes": ["Spin–orbit coupling is left out, which can move the gradients at and beside Ir and Te. In our tests it moved some heavy elements' by next to nothing, and Bi's in Bi₂Se₃ by over half."], "structure": {"cell": {"a": 4.37, "c": 16.53}, "sites": [["La", "4e", 0, 0, 0.115], ["Ir", "4f", "1/3", "2/3", 0.5017], ["Te", "2c", "1/3", "2/3", 0.25]], "relaxed_in": "r²SCAN+rVV10", "starting_structure": "a guess, made by putting other elements into another crystal's structure, and relaxing or resizing it with learned potentials"}, "values": {"sites": {"Ir": {"isomer_shift_mm_per_s": 2.27, "quadrupole_splitting_mm_per_s": 2.37, "Vzz_1e21_V_per_m2": 15.3, "asymmetry": 0, "Vzz_axis": "along c"}}}, "ground_state": {"method": "r²SCAN+rVV10", "program": "dft", "energy_above_hull_meV_per_atom": 3, "magnetic_order": "none"}, "notes_on_the_results": {"notes": ["The parameters are for atoms at rest. Velocities are for the γ ray of 73 keV. The splitting has the sign of eQVzz, for the ground level's tabulated quadrupole moment Q of +751 mb (Stone, IAEA, INDC(NDS)-0833, 2021).", "By Löwdin's projections in the DFT code, Ir's d orbitals hold 8.02 electrons, and dxy + dx²−y² − (dxz + dyz)/2 − dz² is −0.32, with z along the axis of Vzz. These counts move charge from anions to cations, so they compare only between sites with like neighbours, and to about 0.03 electron. A positive imbalance makes Vzz more positive, but uneven p orbitals, which aren't counted, often outweigh it.", "The isomer shift is against Ir metal, from the density at the nucleus by a straight line that is fitted to the measured shifts of 7 sites. So few sites make the known error itself unsure, and five of them are complex ions, which we calculated in salts of our own choice."]}, "run_times": {"this_property": ["r²SCAN+rVV10 single point with electric field gradients (10 atoms, 1,805 k-points): 2.8 min on 4 vCPUs (Intel Xeon).", "r²SCAN+rVV10 single point with electric field gradients on a coarser k-mesh as a check (10 atoms, 900 k-points): 64 s on 4 vCPUs (Intel Xeon).", "r²SCAN+rVV10 single point (10 atoms, 363 k-points): 34 s on 4 vCPUs (AMD EPYC).", "Together these used 18 vCPU-minutes."]}}